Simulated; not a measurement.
{"formula": "K3InP2", "space_group": "Ibam", "property": "phonon spectrum", "method": {"name": "harmonic phonons by finite displacements in r²SCAN+rVV10", "program": "The DFT code for the forces and phonopy 4.13 for the interpolation, with our own scripts for the force constants and sums", "known_error": "In our tests of r²SCAN on insulators without moments, the highest optical frequency at Γ, without any longitudinal shift, was typically 1.3% from the measured one (91 crystals) and the entropy at 298 K 1.2% (62), with nine in ten within about 6 and 4%, but one soft polar mode was 30% too low."}, "notes": ["The force constants are from frozen waves at 5 distinct wavevectors, on a superlattice that is at least 13 Å across.", "The LO–TO splitting is from Born charges and ε∞ found by perturbation theory with r²SCAN.", "The optical frequencies at Γ are without the shift of the longitudinal modes.", "The sums over the modes are given whether or not the crystal survives to each temperature, and leave out anharmonicity and thermal expansion.", "An instability between the calculated wavevectors could be missed, as could a weak one to a uniform strain.", "The Debye temperature is that of a Debye spectrum with the same mean frequency, and can lie far from the usual one, which rests on the sound waves.", "The dispersion's lines are in the reciprocal axes of the conventional cell, and run from Γ up to the wave that doubles the primitive cell. A point with * is interpolated, which is least sure for the lowest branches, and can make a real mode imaginary. At ζ = 0 the longitudinal modes have their shift for that direction.", "Wavevectors q are in the reciprocal axes of the conventional cell.", "The remaining notes are on the crystal's structure and ground state.", "The gap in r²SCAN+rVV10 is typically 20 to 30% too narrow, by our tests."], "values": {"has_imaginary_modes": false, "highest_frequency_cm-1": 286, "optical_frequencies_at_gamma_cm-1": [57, 62, 63, 66, 77, 77, 78, 82, 92, 96, 101, 105, 115, 121, 130, 131, 132, 139, 153, 160, 170, 188, 194, 194, 197, 207, 226, 226, 243, 244, 247, 272, 275], "highest_longitudinal_frequency_at_gamma_cm-1": 286, "frequencies_at_zone_boundary_cm-1": {"q = (1/2, 1/2, 0)": [24, 40, 43, 48, 54, 60, 76, 80, 82, 87, 87, 94, 100, 102, 105, 107, 116, 125, 134, 136, 145, 152, 153, 159, 179, 190, 200, 205, 208, 222, 228, 244, 249, 275, 275, 283], "q = (0, 0, 1)": [32, 37, 37, 48, 65, 66, 74, 84, 91, 91, 96, 98, 101, 103, 104, 106, 114, 126, 128, 132, 132, 142, 144, 150, 195, 198, 202, 206, 209, 220, 225, 246, 254, 271, 274, 275], "q = (0, 1/2, 1/2)": [44, 44, 60, 60, 64, 64, 73, 73, 87, 87, 95, 95, 100, 100, 103, 103, 126, 126, 136, 136, 142, 142, 149, 149, 185, 185, 187, 187, 231, 231, 246, 246, 264, 264, 269, 269], "q = (1/2, 0, 1/2)": [53, 53, 58, 58, 64, 64, 70, 70, 78, 78, 87, 87, 99, 99, 107, 107, 124, 124, 132, 132, 144, 144, 158, 158, 185, 185, 190, 190, 230, 230, 242, 242, 261, 261, 269, 269]}, "dispersion_cm-1": {"(ζ, 0, 0)": {"ζ = 0": [0, 0, 0, 61, 62, 63, 66, 77, 77, 78, 82, 92, 96, 101, 105, 115, 121, 131, 131, 132, 139, 153, 162, 170, 188, 194, 197, 201, 207, 226, 226, 243, 247, 272, 275, 286], "ζ = 1/2*": [24, 39, 49, 53, 54, 60, 74, 74, 74, 88, 89, 93, 99, 104, 105, 108, 116, 125, 136, 141, 141, 149, 155, 158, 178, 190, 200, 205, 208, 222, 227, 244, 251, 273, 278, 281], "ζ = 1": [32, 37, 37, 48, 65, 66, 74, 84, 91, 91, 96, 98, 101, 103, 104, 106, 114, 126, 128, 132, 132, 142, 144, 150, 195, 198, 202, 206, 209, 220, 225, 246, 254, 271, 274, 275]}, "(0, ζ, 0)": {"ζ = 0": [0, 0, 0, 57, 62, 63, 66, 77, 77, 78, 84, 92, 96, 101, 105, 119, 121, 130, 131, 132, 139, 160, 161, 170, 188, 194, 194, 207, 207, 226, 226, 243, 244, 272, 275, 276], "ζ = 1/2*": [20, 26, 43, 45, 57, 63, 70, 81, 82, 85, 92, 96, 97, 99, 106, 114, 116, 131, 132, 133, 135, 148, 150, 162, 194, 197, 197, 207, 208, 223, 226, 245, 249, 273, 273, 276], "ζ = 1": [32, 37, 37, 48, 65, 66, 74, 84, 91, 91, 96, 98, 101, 103, 104, 106, 114, 126, 128, 132, 132, 142, 144, 150, 195, 198, 202, 206, 209, 220, 225, 246, 254, 271, 274, 275]}, "(0, 0, ζ)": {"ζ = 0": [0, 0, 0, 57, 62, 63, 77, 77, 78, 78, 82, 92, 96, 101, 105, 115, 121, 130, 131, 132, 139, 153, 160, 170, 188, 194, 194, 197, 226, 226, 243, 244, 247, 272, 275, 277], "ζ = 1/2*": [43, 48, 56, 62, 62, 65, 69, 84, 84, 85, 87, 94, 101, 102, 105, 106, 126, 127, 137, 137, 138, 139, 150, 152, 183, 185, 186, 190, 229, 233, 248, 252, 257, 262, 268, 272], "ζ = 1": [32, 37, 37, 48, 65, 66, 74, 84, 91, 91, 96, 98, 101, 103, 104, 106, 114, 126, 128, 132, 132, 142, 144, 150, 195, 198, 202, 206, 209, 220, 225, 246, 254, 271, 274, 275]}}, "density_of_states": {"bin_width_cm-1": 20, "percent_of_modes": [0, 3, 9, 11, 12, 11, 10, 10, 1, 10, 2, 7, 6, 8, 1]}, "mean_frequency_cm-1": 141, "mean_frequency_by_element_cm-1": {"K": 107, "In": 116, "P": 205}, "debye_temperature_of_the_mean_frequency_K": 271, "widest_gap_cm-1": 8, "branch_groups": [{"branches": 24, "range_cm-1": [0, 170], "kinetic_energy_percent": {"K": 69, "In": 21, "P": 10}}, {"branches": 12, "range_cm-1": [178, 286], "kinetic_energy_percent": {"P": 80, "K": 12}}], "zero_point_energy_meV_per_atom": 26.3, "vibrational_free_energy_meV_per_atom": {"50 K": 25, "100 K": 20, "200 K": -4, "298 K": -39, "600 K": -190, "1000 K": -449}, "vibrational_entropy_J_per_K_mol_atoms": {"50 K": 5.8, "100 K": 15.3, "200 K": 29.5, "298 K": 38.7, "600 K": 55.7, "1000 K": 68.4}, "isochoric_heat_capacity_J_per_K_mol_atoms": {"50 K": 9.8, "100 K": 17.6, "200 K": 22.5, "298 K": 23.8, "600 K": 24.6, "1000 K": 24.8}, "isochoric_specific_heat_at_298_K_J_per_g_K": 0.485, "mean_on_site_force_constant_N_per_m": {"K": 31, "In": 121, "P": 85}, "rms_displacement_along_one_axis_at_298_K_Å": {"K": 0.177, "In": 0.115, "P": 0.128}, "rms_displacement_along_one_axis_at_0_K_Å": {"K": 0.07, "In": 0.042, "P": 0.058}, "rms_displacement_by_axis_at_298_K_Å": {"K": {"a": 0.17, "b": 0.177, "c": 0.184}, "In": {"a": 0.121, "b": 0.118, "c": 0.107}, "P": {"a": 0.128, "b": 0.134, "c": 0.123}}}, "structure": {"cell": {"a": 7.574, "b": 14.449, "c": 6.754}, "sites": [["K", "4a", 0, 0, 0.25], ["K", "8j", 0.2068, 0.3174, 0], ["In", "4b", 0.5, 0, 0.25], ["P", "8j", 0.1905, 0.5982, 0]], "relaxed_in": "r²SCAN+rVV10", "starting_structure": "a calculated one from the Materials Project"}, "ground_state": {"method": "r²SCAN+rVV10", "program": "dft", "energy_above_hull_meV_per_atom": 0, "magnetic_order": "none"}, "notes_on_the_results": {"notes": ["The zone's boundary is listed only where a wave doubles the cell. The softest mode there has 83% of its kinetic energy on K and 17% on P. K moves furthest."]}, "run_times": {"this_property": ["r²SCAN+rVV10 single point, 49 runs: from 40 s (12 atoms, 64 k-points) to 3.1 min (24 atoms, 32 k-points) on 16 vCPUs, summing to 95 min.", "r²SCAN DFPT permittivity and Born charges with their ground state (12 atoms, 72 k-points, 288-point k-mesh for the field's response in a reduced basis): 5.9 min on 16 vCPUs (AMD EPYC).", "phonopy, phonon spectrum and thermal properties from given force constants (12 atoms): 3 s on 4 vCPUs (AMD EPYC).", "phonopy, phonon density of states from given force constants (12 atoms): 2 s on 4 vCPUs (AMD EPYC).", "phonopy, phonon dispersion from given force constants (12 atoms): 1 s on 4 vCPUs (AMD EPYC).", "Together these used 27 vCPU-hours."]}}